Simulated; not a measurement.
{"formula": "Hf2RhSi2", "space_group": "P4/mbm", "property": "orbital make-up of the electronic states", "method": {"name": "r²SCAN, with Löwdin's projections of the states", "program": "our DFT code", "known_error": "In our tests on 61 crystals, our DFT code and VASP agreed within 0.05 eV on a centre and 1 point on a share nine times in ten, but another choice of orbitals often changes a share by 10 to 60% of itself, and typically moves a centre by 0.1 eV, or by 0.3 for an early metal's d and 0.7 for a metal's p."}, "notes": ["Our DFT code projects the states on free atoms' orbitals, made orthogonal by Löwdin's method, and our own script averages over energy, so counts and shares are approximate.", "A shell's centre is the mean energy of the middle 80% of its filled states, over all its element's atoms, and its marks are the means around their 10% and 90% points. Its count includes its share of the bonds, so a formally empty shell has one too.", "Energies are from the Fermi level, and states are counted down to −12 eV, or −17 for Hf 5d and Si 3p. A shell may have gaps between its marks, so its centre is a mean and needn't be a level. Weight in a distant band can pull a mark far out, and the centre too.", "Densities of states are of both spins, and are converged to about 5%, except beside narrow peaks and in dips. Those at the Fermi level are averaged over about 0.1 eV, so beside a steep edge they take in its tail.", "The rest of the states lies in shells that aren't named, such as most elements' outer s, or in no orbital, as between the atoms. Most metals' empty p shells aren't projected on, so their neighbours' counts and shares take in part of that weight.", "These states are calculated without spin–orbit coupling, which would split Hf 5d."], "structure": {"cell": {"a": 6.253, "c": 4.131}, "sites": [["Hf", "4g", 0.1687, 0.6687, 0], ["Rh", "2b", 0, 0, 0.5], ["Si", "4h", 0.364, 0.864, 0.5]], "relaxed_in": "r²SCAN", "starting_structure": "a calculated one from the Alexandria database"}, "values": {"filled_shells": {"Hf 5d": {"electrons_per_atom": 3.2, "centre_eV": -2.79, "lower_mark_eV": -7.2, "upper_mark_eV": -0.6}, "Rh 4d": {"electrons_per_atom": 8.3, "centre_eV": -3.28, "lower_mark_eV": -5.4, "upper_mark_eV": -1.5}, "Si 3p": {"electrons_per_atom": 2.9, "centre_eV": -4.08, "lower_mark_eV": -7.5, "upper_mark_eV": -1.7}}, "states_at_the_fermi_level_per_eV_per_atom": 0.45, "mean_states_per_eV_per_atom_in_ranges_from_the_fermi_level": {"−1.5 to 0 eV": 0.44, "−0.3 to 0 eV": 0.41, "0 to 0.3 eV": 0.32, "0 to 1.5 eV": 0.43}, "shares_at_the_fermi_level_percent": {"Hf 5d": 56, "Rh 4d": 25, "Si 3p": 10, "the rest": 9}, "states_at_the_fermi_level_per_eV_per_atom_of_its_element": {"Hf 5d": 0.63, "Rh 4d": 0.55, "Si 3p": 0.11}}, "ground_state": {"method": "r²SCAN", "program": "our DFT code", "energy_above_hull_meV_per_atom": 6, "magnetic_order": "none"}, "notes_on_the_results": {"notes": ["Within 1.5 eV of the Fermi level the density of states, per eV and atom and averaged over about 0.1 eV, is highest (0.64) at +0.85 eV. Within 1.5 eV of the Fermi level it is lowest (0.21) at +0.55 eV."]}, "run_times": {"this_property": ["Our DFT code, r²SCAN single point with density of states (10 atoms, 324 k-points, 1,936-point k-mesh for the density of states): 20 s on 16 vCPUs (AMD EPYC)."]}}